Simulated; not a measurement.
{"formula": "Ba2CuZn7", "space_group": "P-4m2", "property": "optical response and colour of a metal", "method": {"name": "r²SCAN", "program": "dft", "known_error": "In our tests on 21 metals, its reflectance near 633 nm missed the measured one by 4 percentage points in the median, but by 19 to 28 in copper, TiN and AuAl₂, and in an earlier test by 38 in VN."}, "notes": ["The spectrum is that of independent particles, without local fields or spin–orbit coupling. The free electrons' damping isn't calculated, but taken as 0.1 eV. The transitions between bands are smeared by 0.1 eV, and their lifetimes, which would smooth peaks and dips, are left out.", "A reflectance is a flat surface's at normal incidence, and the colour is that of its mirror reflection in daylight. They and ε are means over polarisations. The film is free-standing and has that mean ε, and the sunlight is AM1.5G. The sphere is far smaller than the wavelength, and a value for a range is a mean over photon energy.", "The lowest plasmon is taken as the first energy at which ε₁ rises through zero with an ε₂ under 2, or under 5 if that zero is sharp. The strongest peak of energy loss can lie far higher. Over 8 eV ε₁ often grazes zero, so the plasmon can be many eV wide, and another zero could have counted. Its energy hasn't been tested against measurement."], "values": {"unscreened_plasma_energy_of_free_electrons_eV": 4.48, "least_unscreened_plasma_energy_over_polarisations_eV": 3.86, "polarisation_of_plasmon_and_onset": "across c", "lowest_plasmon_eV": 10.05, "interband_onset_eV": null, "reflectance_percent": {"450 nm": 60, "550 nm": 65, "633 nm": 66, "650 nm": 66}, "permittivity_at_633_nm": {"ε1": -11, "ε2": 16}, "interband_ε2": {"0.5 eV": 59, "0.75 eV": 46, "1 eV": 40, "1.25 eV": 33, "1.5 eV": 26, "2 eV": 15, "3 eV": 6.7, "5 eV": 4.1}, "plasmonic_quality_−ε1/ε2_at_633_nm": 0.67, "colour_CIELAB": {"L*": 85, "a*": -2, "b*": 4, "C*": 5}, "sunlight_absorbed_by_an_opaque_piece_percent": 32, "daylight_through_a_10_nm_film_percent": 28, "width_of_hyperbolic_range_eV": 0.0, "absorption_of_a_small_sphere_in_water_um2_per_um3": {"400 to 700 nm": 22, "700 to 1350 nm": 4.2}, "mean_interband_ε2_from_800_to_2500_nm": 39}, "structure": {"cell": {"a": 4.491, "c": 10.719}, "sites": [["Ba", "2g", 0, 0.5, 0.2454], ["Cu", "1a", 0, 0, 0], ["Zn", "1b", 0.5, 0.5, 0], ["Zn", "1c", 0.5, 0.5, 0.5], ["Zn", "1d", 0, 0, 0.5], ["Zn", "2g", 0, 0.5, 0.6196], ["Zn", "2g", 0, 0.5, 0.891]], "relaxed_in": "r²SCAN", "starting_structure": "a calculated one from the Alexandria database"}, "ground_state": {"method": "r²SCAN", "program": "dft", "energy_above_hull_meV_per_atom": 71, "magnetic_order": "none"}, "notes_on_the_results": {"notes": ["The free electrons' plasma energy is 4.48 eV (4.8 across c and 3.9 along c). The plasmon is given for light polarised across c, where the crystal conducts best. With the transitions between bands, the lowest plasmon lies at 10.05 eV, where that polarisation's ε₁ rises through zero and ε₂, with the free electrons' part, is 0.77.", "For light polarised across c, the ε₂ of the transitions between bands is already over 1 at 0.3 eV, the lowest energy that is looked at, so no onset is given. A clear window, in which it stays under 1 just above the plasmon, is looked for only where the plasmon lies under 5 eV.", "At 633 nm, depending on the polarisation, it reflects 63% across c and 71% along c, a contrast of 8 points.", "The absorption of a small sphere of it in water has no strong, clear peak between 0.5 and 5 eV, but rises to 135 μm² per μm³ by 5 eV. The sphere's plasmon needs ε₁ near −3.5 and a small ε₂.", "From 3.01 eV to 3.49 eV, ε₁ is negative for one polarisation and positive for another. But to count as hyperbolic it has to be larger in size than ε₂ in both, and no such range is 0.05 eV wide. Within that stretch it comes nearest at 3.36 eV, where ε is −5.4 + 5.8i across c and 2.1 + 8.6i along c."]}, "run_times": {"this_property": ["r²SCAN single point with independent-particle optics (10 atoms, 294 k-points, 147-point k-mesh for the optics, 137 bands, k·p interpolation between the k-points): 85 s on 4 vCPUs (AMD EPYC)."]}}